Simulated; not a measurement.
{"formula": "Sr3B2S6", "space_group": "C2/c", "property": "point defect", "of": {"defect": "interstitial Sr"}, "method": {"name": "r²SCAN supercell at one k-point, searched from several starting structures in PBEsol, corrected for its size, and set against HSE06's band edges", "program": "VASP 6.6.1, with our DFT code for the band edges and the permittivity, and pydefect 0.10.1 for the correction"}, "notes": ["Charges from +2 to −2 were calculated, in a supercell of 66 atoms whose images lie 10.2 Å apart. There, at one mean-value k-point, away from Γ, VASP relaxed eleven defect structures with PBEsol, and then, with r²SCAN, the best at each charge that the defect held. A relaxation stops, often at its first step in the second functional, once it is predicted to gain under 4 meV more in the first or 8 meV in the second, and that gain is counted. One that runs out of steps may have up to 50 meV left. The size correction (after Kumagai and Oba) uses a static permittivity of 8.8 to 9.2 by axis.", "The remaining notes are on the crystal's structure and ground state.", "The gap in r²SCAN is typically 20 to 30% too narrow, by our tests."], "caution": "Some of these results are doubtful; see the notes after them.", "values": {"host_band_gap_eV": 3.3, "stable_charges": [2, 1, 0], "further_charges_may_be_stable": true, "transition_levels": [{"charges": "+2/+1", "above_valence_band_eV": 2.05, "below_conduction_band_eV": 1.25}, {"charges": "+1/0", "above_valence_band_eV": 2.67, "below_conduction_band_eV": 0.63}], "formation_energy_with_fermi_level_at_valence_band_top_eV": {"+2": 0.36, "+1": 2.4, "0": 5.08}, "formation_energy_with_fermi_level_in_mid_gap_eV": 3.66, "growth_for_these_energies": {"favours_the_defect": "most", "chemical_potentials_from_elements_at_0_K_eV": {"Sr": -4.09}, "in_equilibrium_with": ["solid SrS from the Materials Project", "solid B₆S from our own calculations"]}, "opposite_growth": {"chemical_potentials_from_elements_at_0_K_eV": {"Sr": -5.0}, "in_equilibrium_with": ["elemental S", "solid BS₂"], "adds_to_formation_energy_eV": 0.91}, "unpaired_electrons": {"+2": 0, "+1": 1, "0": null}, "capture_of_a_carrier": {"charge_before": 1, "captures": "hole", "zero_phonon_line_eV": 2.05, "relaxation_energy_eV": 0.62, "mean_phonon_energy_meV": 37, "huang_rhys_factor": 16.8, "classical_barrier_to_nonradiative_capture_eV": 0.82, "emission_peak_if_radiative_eV": 1.43, "emission_width_at_300_K_eV": 0.45}}, "structure": {"cell": {"a": 10.241, "b": 6.646, "c": 15.512, "beta": 102.3}, "sites": [["Sr", "4e", 0, 0.0192, 0.25], ["Sr", "8f", 0.1628, 0.4862, 0.5868], ["B", "8f", 0.1386, 0.3967, 0.8649], ["S", "8f", 0.0744, 0.2027, 0.9294], ["S", "8f", 0.111, 0.3416, 0.3923], ["S", "8f", 0.2218, 0.3069, 0.7801]], "relaxed_in": "r²SCAN", "starting_structure": "a measured one from the Crystallography Open Database"}, "ground_state": {"method": "r²SCAN", "program": "our DFT code", "energy_above_hull_meV_per_atom": 0, "magnetic_order": "none"}, "notes_on_the_results": {"notes": ["Aligned by the mean electrostatic potential, HSE06's valence-band top lies 0.43 eV below r²SCAN's, and its conduction-band bottom 0.20 eV above r²SCAN's, whose gap is 2.67 eV with the supercell's settings. Unless it is said below, a deep level stays put while those edges move, so its depth changes by that edge's shift.", "At a charge of +2, it has 5 S at 2.70 to 3.21 Å and 1 B at 2.85 Å. At a charge of +1, with one unpaired electron and 58% of the atoms' spin on one B, it has 1 B at 2.72 Å, 4 S at 2.75 to 2.86 Å and 4 Sr at 3.62 to 3.74 Å. At a charge of 0, it has 1 B at 2.72 Å, 5 S at 2.80 to 3.16 Å and 4 Sr at 3.54 to 3.72 Å. At a charge of −1, with one unpaired electron and 62% of the atoms' spin on two B, it has 1 B at 2.78 Å, 5 S at 2.80 to 3.11 Å and 4 Sr at 3.55 to 3.71 Å.", "From its element at 0 K, whatever else that would form, it costs 4.09 eV less.", "At a charge of +1 the defect can capture a hole from the valence-band top, which frees 2.05 eV. The atoms then move, by 5.2 amu^½ Å in mass-weighted distance, and give 0.62 eV to phonons, so the emission peaks at 1.43 eV. Of that relaxation, 0.16 eV is the correction for the cell's size, mostly for the ions' polarisation beyond it. The motion and its forces are only those within the cell. By the forces that set off that motion, the phonons' mean energy is 37 meV, and so the Huang–Rhys factor is 17. That makes the band 0.36 eV wide at half its height in the cold, and 0.45 eV at 300 K. The two states' parabolas cross 0.82 eV up, which is the classical barrier to capture without light. Any error in HSE06's gap passes into these energies. Stiff modes rule the phonons' mean energy, so the Huang–Rhys factor is a lower bound. The hole is taken from its band's edge, though by this method it first traps itself in this crystal, by 0.27 eV, which would lower the zero-phonon line by as much. In our tests in GaN, this method's emission peaks were 0.15 to 0.9 eV too low.", "The spin isn't settled, since with two unpaired electrons the charge of 0 lies only about 0.12 eV higher than with none. At a charge of −1 the defect has more electrons than its kind usually holds. The extra electrons may be trapped on the host's atoms beside it, and no run shows whether they would be lower if trapped far away.", "At a charge of −1, but for the move of the conduction-band bottom to HSE06's, electrons are bound hardly more deeply than in the perfect crystal, if at all, and may lie on the host. So that charge isn't counted. Whether a charge more negative than 0 is stable isn't known, since that turns on an energy that this method can't give.", "These numbers aren't settled, and are only for information. With the Fermi level at the valence-band top, the formation energy came out at 8.20 eV at a charge of −1 and 12.15 eV at −2. Counted from the valence-band top, the runs put the level (0/−1) at 3.12 eV.", "Each charge's spin was chosen at a k-point that splits degenerate levels, and in PBEsol unless another came close there, so a higher one may be the true one. Only its likeliest places were calculated, so a lower one may have been missed. Only the nearest neighbours are listed, so longer bonds may be left out. HSE06 often makes so wide a gap too narrow, by a few tenths of an eV or, in the widest, by over 2 eV, so levels may lie further from one edge or both than is given, and one just inside the true gap may be missed. The edges' error also passes into the formation energies of charged states, and of those with a shallow or localised carrier."], "on_the_method": {"known_error": "This sort of defect wasn't checked systematically, but donors' levels deeper than 0.1 eV were 0.4 eV from measured ones on average, and anion vacancies' 0.6 eV; formation energies were 0.5 eV off for Schottky and Frenkel pairs, nearly all in halides, and a like calculation of neutral oxygen vacancies was 0.8 eV off."}}, "run_times": {"this_property": ["Our DFT code, r²SCAN single point (22 atoms, 24 k-points): 12 s on 4 vCPUs (AMD EPYC).", "Our DFT code, HSE06 single point with band energies (22 atoms, 30 k-points, bands at 4 k-points): 2.3 min on 32 vCPUs (AMD EPYC).", "Our DFT code, r²SCAN single point with band energies (22 atoms, 36 k-points, bands at 4 k-points): 18 s on 4 vCPUs (AMD EPYC).", "Our DFT code, r²SCAN DFPT Γ-point phonons, permittivity and Born charges with their ground state (22 atoms, 32 k-points, further k-points of its own for the field's response): 81 s on 16 vCPUs (AMD EPYC).", "pydefect, finite-size charge corrections, 14 runs: 2 to 3 s each on 4 vCPUs (AMD EPYC), summing to 33 s.", "Its runs, timed or not, include those on the perfect crystal, and any on an element, but not those behind its hull of competing phases."]}}